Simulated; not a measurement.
{"formula": "Ca3Ga2Si3O12", "space_group": "Ia-3d", "property": "vacancy", "of": {"defect": "Ca vacancy", "charge": 0}, "method": {"name": "r²SCAN supercell, relaxed in a fixed cell", "program": "dft", "known_error": "In 25 pure metals the vacancy's energy was 0.3 eV from the measured one on average and up to 1.1 eV off, and five vacancies other than O's in compounds with a gap were 0.2 to 1.1 eV too low; no alloy or metallic compound was checked, and of magnetic compounds only two oxides, whose O vacancies were 0.3 and 0.9 eV too high."}, "notes": ["It is in a supercell of 80 atoms that repeats every 10.4 Å.", "In the compound the chemical potential of Ca is at most its element's, and wherever it is lower, the vacancy costs less by as much.", "Only the neutral defect was calculated, though in a crystal with a gap a charged one may cost less.", "The remaining notes are on the crystal's structure and ground state.", "The gap in r²SCAN is typically 20 to 30% too narrow, by our tests."], "caution": "Some of these results are doubtful; see the notes after them.", "values": {"formation_energy_with_its_atom_put_in_its_element_eV": 10.9, "the_same_with_no_atom_moved_eV": 11.34, "element_as": "fcc Ca (space group Fm-3m)", "change_of_net_moment_muB": 2.0}, "structure": {"cell": {"a": 11.982}, "sites": [["Ca", "24c", 0.125, 0, 0.25], ["Ga", "16a", 0, 0, 0], ["Si", "24d", 0.375, 0, 0.25], ["O", "96h", 0.0388, 0.0477, 0.6542]], "relaxed_in": "r²SCAN", "starting_structure": "a calculated one from the Materials Project"}, "ground_state": {"method": "r²SCAN", "program": "dft", "energy_above_hull_meV_per_atom": 0, "magnetic_order": "none"}, "notes_on_the_results": {"notes": ["Those differ slightly, which adds to the error of any difference between the runs, and can by itself fail a check.", "Relaxing moves the nearest atoms: 8 O by 0.06 Å outwards on average.", "The crystal's gap in r²SCAN is 5.29 eV, and the vacancy leaves 2.0 empty states in it, about 0.4 eV above the valence band.", "Many real oxides, nitrides and halides trap a hole on one or two anions beside a cation's vacancy, and a functional without exact exchange tends to spread it. So such a vacancy's empty levels may lie much deeper in the gap, and nothing here shows that it is a shallow acceptor.", "A learned potential (PET-OMat) gave DFT its first guess, and found no other low minimum by pushing the atoms around this vacancy. Four further starting structures for DFT had a new bond between two of the vacancy's anions. Those gave no clearly lower form. Also relaxed: the same site from a starting structure with bonded anions, 0.35 eV higher (its largest move is O's 0.71 Å, its shortest new contact is O–O at 1.48 Å and its highest filled level lies about 0.3 eV above the valence band); the same site from a starting structure with bonded anions, 1.17 eV higher (its largest move is O's 0.51 Å, its shortest new contact is O–O at 1.60 Å and its highest filled level lies about 0.4 eV above the valence band)."]}, "run_times": {"this_property": ["The learned potential PET-OMat, relaxations of a supercell with a vacancy (79 atoms, 1 defect position): 88 s on 16 vCPUs (AMD EPYC).", "r²SCAN relaxation in a fixed cell, 9 runs (2×2×2 k-mesh): from 9 s (80 atoms, 5 steps) to 2.2 min (79 atoms, spin-polarised, 8 steps) on 16 vCPUs, summing to 7.1 min.", "r²SCAN single point, 12 runs (79 atoms, spin-polarised): from 13 s to 35 s (both of those: 2×2×2 k-mesh) on 16 vCPUs, summing to 5.2 min.", "r²SCAN single point, 2 runs (80 atoms): 23 s (3×3×3 k-mesh) and 32 s (2×2×2 k-mesh) on 4 vCPUs (Intel Xeon).", "r²SCAN single point, 6 runs (79 atoms, 2×2×2 k-mesh, spin-polarised): 41 s to 6.4 min each on 16 vCPUs, summing to 17 min.", "Together these used 8.1 vCPU-hours.", "Its runs, timed or not, include those on the perfect crystal, but not any shared ones behind its element's energy."]}}